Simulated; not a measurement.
{"formula": "Mg5VRh6", "space_group": "Cmmm", "property": "optical response and colour of a metal", "method": {"name": "r²SCAN", "program": "dft", "known_error": "In our tests on 21 metals, its reflectance near 633 nm missed the measured one by 4 percentage points in the median, but by 19 to 28 in copper, TiN and AuAl₂, and in an earlier test by 38 in VN."}, "notes": ["The spectrum is that of independent particles, without local fields or spin–orbit coupling. The free electrons' damping isn't calculated, but taken as 0.1 eV. The transitions between bands are smeared by 0.1 eV, and their lifetimes, which would smooth peaks and dips, are left out.", "A reflectance is a flat surface's at normal incidence, and the colour is that of its mirror reflection in daylight. They and ε are means over polarisations. The film is free-standing and has that mean ε, and the sunlight is AM1.5G. The sphere is far smaller than the wavelength, and a value for a range is a mean over photon energy.", "The lowest plasmon is taken as the first energy at which ε₁ rises through zero with an ε₂ under 2, or under 5 if that zero is sharp. The strongest peak of energy loss can lie far higher."], "structure": {"cell": {"a": 4.333, "b": 12.98, "c": 6.169}, "sites": [["Mg", "2a", 0, 0, 0], ["Mg", "4i", 0, 0.3327, 0], ["Mg", "4j", 0, 0.3293, 0.5], ["V", "2d", 0, 0, 0.5], ["Rh", "4l", 0, 0.5, 0.2642], ["Rh", "8n", 0, 0.1592, 0.2571]], "relaxed_in": "r²SCAN", "starting_structure": "a calculated one from the Alexandria database"}, "values": {"unscreened_plasma_energy_of_free_electrons_eV": 4.77, "least_unscreened_plasma_energy_over_polarisations_eV": 4.62, "polarisation_of_plasmon_and_onset": "none, as they are those of the mean ε", "lowest_plasmon_eV": 7.75, "interband_onset_eV": null, "reflectance_percent": {"450 nm": 62, "550 nm": 61, "633 nm": 59, "650 nm": 59}, "permittivity_at_633_nm": {"ε1": -1.1, "ε2": 27}, "interband_ε2": {"0.5 eV": 67, "0.75 eV": 39, "1 eV": 25, "1.25 eV": 24, "1.5 eV": 26, "2 eV": 27, "3 eV": 14, "5 eV": 5.8}, "plasmonic_quality_−ε1/ε2_at_633_nm": 0.04, "colour_CIELAB": {"L*": 82, "a*": 0, "b*": -1, "C*": 1}, "sunlight_absorbed_by_an_opaque_piece_percent": 37, "daylight_through_a_10_nm_film_percent": 17, "width_of_hyperbolic_range_eV": 0.0, "absorption_of_a_small_sphere_in_water_um2_per_um3": {"400 to 700 nm": 13, "700 to 1350 nm": 5.3}, "mean_interband_ε2_from_800_to_2500_nm": 33}, "ground_state": {"method": "r²SCAN", "program": "dft", "energy_above_hull_meV_per_atom": 0, "magnetic_order": "none"}, "notes_on_the_results": {"notes": ["The free electrons' plasma energy is 4.77 eV (5.0 along a, 4.6 along b and 4.7 along c). The mean ε₁ first rises through zero at 1.36 eV, but with an ε₂ of 25 that is too damped to count as a plasmon. The lowest zero that is sharp, or has little loss, is the plasmon at 7.75 eV. By axis, the lowest plasmons are: 7.69 eV (a zero at 1.55 eV is too damped) along a, 7.75 eV (a zero at 1.23 eV is too damped) along b and 7.79 eV (a zero at 1.39 eV is too damped) along c.", "The mean ε₂ of the transitions between bands is already over 1 at 0.3 eV, the lowest energy that is looked at, so no onset is given. A clear window, in which it stays under 1 just above the plasmon, is looked for only where the plasmon lies under 5 eV.", "At 633 nm, depending on the polarisation, it reflects 58% along a, 58% along b and 61% along c, a contrast of 3 points.", "The absorption of a small sphere of it in water has no strong, clear peak between 0.5 and 5 eV, but rises to 88 μm² per μm³ by 5 eV. The sphere's plasmon needs ε₁ near −3.5 and a small ε₂.", "From 1.57 eV to 1.91 eV, ε₁ is negative for one polarisation and positive for another, and that is the widest of several such stretches. But to count as hyperbolic it has to be larger in size than ε₂ in both, and no such range is 0.05 eV wide. Within that stretch it comes nearest at 1.76 eV, where ε is −2.3 + 25i along a, −1.8 + 26i along b and 4.0 + 29i along c."]}, "run_times": {"this_property": ["r²SCAN single point with independent-particle optics (12 atoms, 360 k-points, 180-point k-mesh for the optics, 173 bands, k·p interpolation between the k-points): 2.1 min on 4 vCPUs (AMD EPYC)."]}}